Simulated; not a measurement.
{"material": "LaScO₃/Sr₀.₅Pb₀.₅TiO₃ on GdScO₃(001)", "family": "junctions of perovskite oxides", "design": {"substrate": "GdScO3", "face": "001", "first": "LaScO3", "second": "Sr0.5Pb0.5TiO3"}, "junction": "LaScO₃/Sr₀.₅Pb₀.₅TiO₃ on GdScO₃(001)", "structure": "perovskite", "substrate": "GdScO₃", "face": "(001)", "method": {"program": "dft", "version": "0.2.0 for most permittivities and relaxations of superlattices", "settings": "PAW at 520 eV. Each layer is relaxed in r²SCAN as a strained bulk crystal. Its band edges are those of a dielectric-dependent hybrid, which is PBE0 with its share of exact exchange set once to the inverse of the layer's electronic permittivity in r²SCAN. r²SCAN adds the shifts from a finer k-mesh and from spin–orbit coupling. The potentials at the atoms of an r²SCAN superlattice line up the two layers, whose middles are held while the interfaces relax, and the barriers are the mean of its two interfaces'."}, "check_against_measurements": {"summary": "The barrier for holes was compared with five measured junctions (Schafranek et al., 2011; Treske et al., 2015; Baniecki et al., 2017; Kim et al., 2019; Hoffmann et al., 2026), which are too few for a verdict. Two of the five are photoemission values that their authors think 0.3 and 0.4 eV too small, and two more junctions were left out since laboratories disagree. Its mean error was 0.58 eV in a value, more than the measured values' mean size of 0.34 eV, and 0.43 eV in a change between two junctions, which beats predicting no change (0.73 eV) only through one of the five. Two barriers calculated as 1.1 eV were measured as 0.16 and 0.30 eV, and one calculated as −0.54 eV as 0.15 eV. HSE06, which hadn't been chosen beforehand, did better on the same five, with 0.37 eV in a value and 0.16 eV in a change. The barrier for electrons did worse than predicting no change, with a mean error of 1.2 eV on six junctions, whose values were derived from valence offsets and gaps, or from tunnelling fits that their authors call underestimates (Kim et al., 2017 and 2019; Cho et al., 2021). Alloys and the gaps are unchecked.", "properties": {"barrier for holes": {"bar": "missed, with too few cases, an error in a change of 0.43 eV, against a bar of 0.35 and 0.73 for predicting no change, and an error in a value of 0.58 eV, against a bar of 0.17", "least_change_taken_as_resolved": "0.75 eV"}}, "failed": {"barrier for electrons": "an error in a change of 0.83 eV, against a bar of 0.13 and 0.27 for predicting no change"}}, "warnings": "An alloy is one small ordered cell, the interfaces are undoped, and the atoms don't vibrate. Whether a layer could be grown, or would relax its strain, separate or take another structure, is untested. Each bulk layer keeps a centre of inversion, so a ferroelectric is calculated unpolarised. The superlattice's free planes can polarise. In five junctions with a titanate, barring their moves in the plane changed the r²SCAN line-up by up to 0.05 eV. Relaxed in the DFT code's r²SCAN, eleven alloys' lattice constants lay from 0.1% below to 0.8% above the interpolated ones, so an alloy's strains can be out by that much. Two B cations in equal amounts are in rock-salt order, whose gap may be far from a random alloy's. The layers share an AO plane at one interface and a BO₂ plane at the other, and the barriers are the mean of the two. Those planes leave no charge even where the cations' valences differ, so any electron gas is left out.", "definitions": "The barrier for electrons is the second layer's conduction edge less the first's, and that for holes is the first's valence edge less the second's. Of the four methods, the last is the result, and the only one that the check against measurements speaks of. The substrate only sets the lattice in the plane. Strain is positive under tension, against a lattice that in an alloy is interpolated linearly between calculated ones.", "barriers_from_the_first_layer_into_the_second_eV": {"r²SCAN": {"electrons": -2.291, "holes": -0.357}, "HSE06": {"electrons": -2.507, "holes": -0.652}, "dielectric-dependent hybrid": {"electrons": -2.689, "holes": -0.889}, "that hybrid with spin–orbit coupling": {"electrons": -2.715, "holes": -0.893}}, "calculated_alignment": "straddling (type I)", "layers": [{"material": "LaScO₃", "is_an_ordered_model_of_an_alloy": false, "strains_along_the_cell_vectors_in_the_plane_percent": [-2.3, -2.3], "principal_strains_in_the_plane_percent": [-2.3, -2.3], "strain_along_the_growth_percent": 1.93, "mean_bonds_A": {"Sc–O": 2.084}, "mean_B_O_B_angles_degrees": {"in the plane": 148.1, "across the plane": 150.8}, "electronic_permittivity_r2scan": 4.65, "share_of_exact_exchange": 0.215, "orbitals_of_the_edges_r2scan": {"valence": {"O 2p": 0.959, "Sc 3p": 0.005, "La 5p": 0.011, "La 5d": 0.019, "La 4f": 0.006}, "conduction": {"O 2p": 0.027, "Sc 3d": 0.633, "La 5d": 0.114, "La 4f": 0.225}}, "gap_eV": {"r²SCAN": 4.492, "HSE06": 5.822, "dielectric-dependent hybrid": 6.209, "that hybrid with spin–orbit coupling": 6.209}, "structure_before_relaxing_A": {"symbols": ["O", "O", "O", "O", "O", "O", "O", "O", "O", "O", "O", "O", "Sc", "Sc", "Sc", "Sc", "La", "La", "La", "La"], "cell": [[5.601, 0.0, 0.0], [0.0, 5.601, 0.0], [0.0, 0.0, 8.221101]], "positions": [[1.260225, 1.540275, -0.205545], [4.060725, 1.260225, 0.205545], [1.540275, 4.340775, -0.205545], [4.340775, 4.060725, 0.205545], [0.280026, 0.0, 2.055275], [2.520474, 2.8005, 2.055275], [1.260225, 1.540275, 4.316096], [4.060725, 1.260225, 3.905006], [1.540275, 4.340775, 4.316096], [4.340775, 4.060725, 3.905006], [-0.280026, 0.0, 6.165826], [3.080526, 2.8005, 6.165826], [0.0, 0.0, 0.0], [2.8005, 2.8005, 0.0], [0.0, 0.0, 4.110551], [2.8005, 2.8005, 4.110551], [2.8005, 0.0, 2.055275], [0.0, 2.8005, 2.055275], [2.8005, 0.0, 6.165826], [0.0, 2.8005, 6.165826]]}, "structure_after_relaxing_A": {"symbols": ["O", "O", "O", "O", "O", "O", "O", "O", "O", "O", "O", "O", "Sc", "Sc", "Sc", "Sc", "La", "La", "La", "La"], "cell": [[5.601, 0.0, 0.0], [0.0, 5.601, 0.0], [0.0, 0.0, 8.263131]], "positions": [[1.138598, 1.664897, 7.837797], [3.939098, 1.135603, 0.425334], [1.661902, 4.465397, 7.837797], [4.462402, 3.936103, 0.425334], [0.519027, 0.13991, 2.065783], [2.281473, 2.94041, 2.065783], [1.138598, 1.664897, 4.5569], [3.939098, 1.135603, 3.706231], [1.661902, 4.465397, 4.5569], [4.462402, 3.936103, 3.706231], [5.081973, -0.13991, 6.197349], [3.319527, 2.66059, 6.197349], [0.0, -0.0, 0.0], [2.8005, 2.8005, 0.0], [0.0, -0.0, 4.131566], [2.8005, 2.8005, 4.131566], [2.861946, -0.211623, 2.065783], [-0.061446, 2.588877, 2.065783], [2.739054, 0.211623, 6.197349], [0.061446, 3.012123, 6.197349]]}}, {"material": "Sr₀.₅Pb₀.₅TiO₃", "is_an_ordered_model_of_an_alloy": true, "strains_along_the_cell_vectors_in_the_plane_percent": [1.03, 1.03], "principal_strains_in_the_plane_percent": [1.03, 1.03], "strain_along_the_growth_percent": -0.75, "mean_bonds_A": {"Ti–O": 1.972}, "mean_B_O_B_angles_degrees": {"in the plane": 174.3, "across the plane": 172.1}, "electronic_permittivity_r2scan": 6.55, "share_of_exact_exchange": 0.153, "orbitals_of_the_edges_r2scan": {"valence": {"O 2p": 0.744, "Pb 6s": 0.254}, "conduction": {"O 2p": 0.005, "Ti 3d": 0.994}}, "gap_eV": {"r²SCAN": 1.844, "HSE06": 2.663, "dielectric-dependent hybrid": 2.631, "that hybrid with spin–orbit coupling": 2.601}, "structure_before_relaxing_A": {"symbols": ["O", "O", "O", "O", "O", "O", "O", "O", "O", "O", "O", "O", "Ti", "Ti", "Ti", "Ti", "Sr", "Pb", "Sr", "Pb"], "cell": [[5.601, 0.0, 0.0], [0.0, 5.601, 0.0], [0.0, 0.0, 7.792031]], "positions": [[1.260225, 1.540275, -0.194811], [4.060725, 1.260225, 0.194811], [1.540275, 4.340775, -0.194811], [4.340775, 4.060725, 0.194811], [0.280036, 0.0, 1.948008], [2.520464, 2.8005, 1.948008], [1.260225, 1.540275, 4.090826], [4.060725, 1.260225, 3.701205], [1.540275, 4.340775, 4.090826], [4.340775, 4.060725, 3.701205], [-0.280036, 0.0, 5.844023], [3.080536, 2.8005, 5.844023], [0.0, 0.0, 0.0], [2.8005, 2.8005, 0.0], [0.0, 0.0, 3.896015], [2.8005, 2.8005, 3.896015], [2.8005, 0.0, 1.948008], [0.0, 2.8005, 1.948008], [2.8005, 0.0, 5.844023], [0.0, 2.8005, 5.844023]]}, "structure_after_relaxing_A": {"symbols": ["O", "O", "O", "O", "O", "O", "O", "O", "O", "O", "O", "O", "Ti", "Ti", "Ti", "Ti", "Sr", "Pb", "Sr", "Pb"], "cell": [[5.601, 0.0, 0.0], [0.0, 5.601, 0.0], [0.0, 0.0, 7.781501]], "positions": [[1.415335, 1.385248, 7.68169], [4.184633, 1.384196, 0.094103], [1.416367, 4.216804, 7.687398], [4.185665, 4.215752, 0.099811], [0.138216, 0.004027, 1.945375], [2.670181, 2.796496, 1.945375], [1.415335, 1.385248, 3.990561], [4.184633, 1.384196, 3.796647], [1.416367, 4.216804, 3.984854], [4.185665, 4.215752, 3.79094], [5.462784, -0.004027, 5.836126], [2.930819, 2.804504, 5.836126], [0.0, -0.0, 0.0], [2.8005, 2.8005, 0.0], [0.0, -0.0, 3.890751], [2.8005, 2.8005, 3.890751], [2.792752, 0.000651, 1.945375], [-0.021532, 2.801049, 1.945375], [2.808248, -0.000651, 5.836126], [0.021532, 2.799951, 5.836126]]}}], "superlattice": {"thicknesses_A": {"LaScO₃": 22.7, "Sr₀.₅Pb₀.₅TiO₃": 25.3}, "atoms_held": [1, 3, 6, 8, 11, 14, 17, 20, 23, 26, 29, 31, 34, 36, 39, 42, 45, 48, 51, 53, 56, 59, 63, 66, 70, 73, 76, 79, 82, 85, 89, 92, 95, 98, 102, 105, 108, 111, 115, 118], "structure_before_relaxing_A": {"symbols": ["O", "O", "O", "O", "O", "O", "O", "O", "O", "O", "O", "O", "O", "O", "O", "O", "O", "O", "O", "O", "O", "O", "O", "O", "O", "O", "O", "O", "O", "O", "O", "O", "O", "Sc", "Sc", "Sc", "Sc", "Sc", "Sc", "Sc", "Sc", "Sc", "Sc", "Sc", "La", "La", "La", "La", "La", "La", "La", "La", "La", "La", "La", "O", "O", "O", "O", "O", "O", "O", "O", "O", "O", "O", "O", "O", "O", "O", "O", "O", "O", "O", "O", "O", "O", "O", "O", "O", "O", "O", "O", "O", "O", "O", "O", "O", "O", "O", "O", "O", "O", "O", "Ti", "Ti", "Ti", "Ti", "Ti", "Ti", "Ti", "Ti", "Ti", "Ti", "Ti", "Ti", "Ti", "Sr", "Sr", "Sr", "Pb", "Pb", "Pb", "Sr", "Sr", "Sr", "Sr", "Pb", "Pb", "Pb"], "cell": [[5.601, 0.0, 0.0], [0.0, 5.601, 0.0], [0.0, 0.0, 48.013488]], "positions": [[1.138598, 1.664897, 47.588154], [1.138598, 1.664897, 7.837797], [1.138598, 1.664897, 16.100928], [3.939098, 1.135603, 8.688465], [3.939098, 1.135603, 16.951596], [1.661902, 4.465397, 47.588154], [1.661902, 4.465397, 7.837797], [1.661902, 4.465397, 16.100928], [4.462402, 3.936103, 8.688465], [4.462402, 3.936103, 16.951596], [0.519027, 0.13991, 2.065783], [0.519027, 0.13991, 10.328914], [0.519027, 0.13991, 18.592045], [2.281473, 2.94041, 2.065783], [2.281473, 2.94041, 10.328914], [2.281473, 2.94041, 18.592045], [1.138598, 1.664897, 4.5569], [1.138598, 1.664897, 12.820031], [1.138598, 1.664897, 21.083162], [3.939098, 1.135603, 3.706231], [3.939098, 1.135603, 11.969362], [3.939098, 1.135603, 20.232493], [1.661902, 4.465397, 4.5569], [1.661902, 4.465397, 12.820031], [1.661902, 4.465397, 21.083162], [4.462402, 3.936103, 3.706231], [4.462402, 3.936103, 11.969362], [4.462402, 3.936103, 20.232493], [5.081973, 5.46109, 6.197349], [5.081973, 5.46109, 14.46048], [3.319527, 2.66059, 6.197349], [3.319527, 2.66059, 14.46048], [3.319527, 2.66059, 22.723611], [0.0, -0.0, -0.0], [0.0, -0.0, 8.263131], [0.0, -0.0, 16.526262], [2.8005, 2.8005, 8.263131], [2.8005, 2.8005, 16.526262], [0.0, -0.0, 4.131566], [0.0, -0.0, 12.394697], [0.0, -0.0, 20.657828], [2.8005, 2.8005, 4.131566], [2.8005, 2.8005, 12.394697], [2.8005, 2.8005, 20.657828], [2.861946, 5.389377, 2.065783], [2.861946, 5.389377, 10.328914], [2.861946, 5.389377, 18.592045], [5.539554, 2.588877, 2.065783], [5.539554, 2.588877, 10.328914], [5.539554, 2.588877, 18.592045], [2.739054, 0.211623, 6.197349], [2.739054, 0.211623, 14.46048], [0.061446, 3.012123, 6.197349], [0.061446, 3.012123, 14.46048], [0.061446, 3.012123, 22.723611], [1.415335, 1.385248, 24.569174], [1.415335, 1.385248, 32.350675], [1.415335, 1.385248, 40.132176], [4.184633, 1.384196, 24.763088], [4.184633, 1.384196, 32.544589], [4.184633, 1.384196, 40.32609], [4.184633, 1.384196, 0.094103], [1.416367, 4.216804, 24.574882], [1.416367, 4.216804, 32.356383], [1.416367, 4.216804, 40.137884], [4.185665, 4.215752, 24.768796], [4.185665, 4.215752, 32.550297], [4.185665, 4.215752, 40.331798], [4.185665, 4.215752, 0.099811], [0.138216, 0.004027, 26.61436], [0.138216, 0.004027, 34.395861], [0.138216, 0.004027, 42.177362], [2.670181, 2.796496, 26.61436], [2.670181, 2.796496, 34.395861], [2.670181, 2.796496, 42.177362], [1.415335, 1.385248, 28.659546], [1.415335, 1.385248, 36.441047], [1.415335, 1.385248, 44.222548], [4.184633, 1.384196, 28.465632], [4.184633, 1.384196, 36.247133], [4.184633, 1.384196, 44.028634], [1.416367, 4.216804, 28.653839], [1.416367, 4.216804, 36.43534], [1.416367, 4.216804, 44.216841], [4.185665, 4.215752, 28.459925], [4.185665, 4.215752, 36.241426], [4.185665, 4.215752, 44.022927], [5.462784, 5.596973, 22.72361], [5.462784, 5.596973, 30.505111], [5.462784, 5.596973, 38.286612], [5.462784, 5.596973, 46.068113], [2.930819, 2.804504, 30.505111], [2.930819, 2.804504, 38.286612], [2.930819, 2.804504, 46.068113], [-0.0, 0.0, 24.668985], [-0.0, 0.0, 32.450486], [-0.0, 0.0, 40.231987], [2.8005, 2.8005, 24.668985], [2.8005, 2.8005, 32.450486], [2.8005, 2.8005, 40.231987], [2.8005, 2.8005, -0.0], [-0.0, 0.0, 28.559736], [-0.0, 0.0, 36.341237], [-0.0, 0.0, 44.122738], [2.8005, 2.8005, 28.559736], [2.8005, 2.8005, 36.341237], [2.8005, 2.8005, 44.122738], [2.792752, 0.000651, 26.61436], [2.792752, 0.000651, 34.395861], [2.792752, 0.000651, 42.177362], [5.579468, 2.801049, 26.61436], [5.579468, 2.801049, 34.395861], [5.579468, 2.801049, 42.177362], [2.808248, 5.600349, 22.72361], [2.808248, 5.600349, 30.505111], [2.808248, 5.600349, 38.286612], [2.808248, 5.600349, 46.068113], [0.021532, 2.799951, 30.505111], [0.021532, 2.799951, 38.286612], [0.021532, 2.799951, 46.068113]]}, "structure_after_relaxing_A": {"symbols": ["O", "O", "O", "O", "O", "O", "O", "O", "O", "O", "O", "O", "O", "O", "O", "O", "O", "O", "O", "O", "O", "O", "O", "O", "O", "O", "O", "O", "O", "O", "O", "O", "O", "Sc", "Sc", "Sc", "Sc", "Sc", "Sc", "Sc", "Sc", "Sc", "Sc", "Sc", "La", "La", "La", "La", "La", "La", "La", "La", "La", "La", "La", "O", "O", "O", "O", "O", "O", "O", "O", "O", "O", "O", "O", "O", "O", "O", "O", "O", "O", "O", "O", "O", "O", "O", "O", "O", "O", "O", "O", "O", "O", "O", "O", "O", "O", "O", "O", "O", "O", "O", "Ti", "Ti", "Ti", "Ti", "Ti", "Ti", "Ti", "Ti", "Ti", "Ti", "Ti", "Ti", "Ti", "Sr", "Sr", "Sr", "Pb", "Pb", "Pb", "Sr", "Sr", "Sr", "Sr", "Pb", "Pb", "Pb"], "cell": [[5.601, 0.0, 0.0], [0.0, 5.601, 0.0], [0.0, 0.0, 48.013488]], "positions": [[1.278521, 1.615761, 47.917795], [1.138598, 1.664897, 7.837797], [1.137198, 1.663, 16.095398], [3.939098, 1.135603, 8.688465], [3.932818, 1.131182, 16.956042], [1.695955, 4.368685, 47.927133], [1.661902, 4.465397, 7.837797], [1.658273, 4.464322, 16.100727], [4.462402, 3.936103, 8.688465], [4.460152, 3.936036, 16.967234], [0.456395, 0.104783, 2.107121], [0.519027, 0.13991, 10.328914], [0.501177, 0.14121, 18.588679], [2.355014, 2.87613, 2.062253], [2.281473, 2.94041, 10.328914], [2.293112, 2.922089, 18.58437], [1.126023, 1.673595, 4.53998], [1.138598, 1.664897, 12.820031], [1.060387, 1.71424, 21.022705], [3.923322, 1.114841, 3.734373], [3.939098, 1.135603, 11.969362], [3.917587, 1.118469, 20.261491], [1.677537, 4.472038, 4.530179], [1.661902, 4.465397, 12.820031], [1.631715, 4.439214, 20.980262], [4.479438, 3.909769, 3.731621], [4.462402, 3.936103, 11.969362], [4.464533, 3.909506, 20.328909], [5.08363, 5.455677, 6.205769], [5.081973, 5.46109, 14.46048], [3.315303, 2.656965, 6.20049], [3.319527, 2.66059, 14.46048], [3.182762, 2.746151, 22.753182], [0.025862, -0.078101, 0.065193], [0.0, 0.0, 8.263131], [-0.006593, 0.002216, 16.525422], [2.8005, 2.8005, 8.263131], [2.800271, 2.798256, 16.526877], [-0.01482, -0.006522, 4.149046], [0.0, 0.0, 12.394697], [0.020795, -0.004362, 20.636205], [2.813596, 2.794954, 4.142279], [2.8005, 2.8005, 12.394697], [2.758048, 2.78433, 20.64028], [2.830056, 5.408099, 2.061234], [2.861946, 5.389377, 10.328914], [2.850989, 5.386496, 18.60829], [5.553922, 2.590729, 2.069863], [5.539554, 2.588877, 10.328914], [5.532145, 2.594701, 18.620196], [2.737909, 0.208199, 6.195733], [2.739054, 0.211623, 14.46048], [0.060602, 3.0074, 6.197728], [0.061446, 3.012123, 14.46048], [0.028055, 2.997956, 22.666719], [1.305873, 1.452083, 24.411357], [1.415335, 1.385248, 32.350675], [1.388908, 1.46545, 40.129555], [4.131242, 1.307168, 24.811791], [4.184633, 1.384196, 32.544589], [4.15185, 1.413075, 40.341565], [4.001589, 1.268989, 0.416876], [1.468549, 4.21565, 24.435525], [1.416367, 4.216804, 32.356383], [1.434139, 4.293483, 40.131158], [4.241986, 4.123393, 24.840378], [4.185665, 4.215752, 32.550297], [4.195949, 4.253182, 40.324743], [4.320291, 3.984307, 0.461579], [0.210625, -0.095537, 26.601574], [0.138216, 0.004027, 34.395861], [0.158558, 0.113772, 42.178662], [2.610251, 2.759488, 26.601791], [2.670181, 2.796496, 34.395861], [2.64011, 2.853561, 42.182913], [1.443004, 1.309237, 28.670924], [1.415335, 1.385248, 36.441047], [1.415114, 1.46649, 44.259476], [4.199865, 1.347185, 28.456975], [4.184633, 1.384196, 36.247133], [4.168186, 1.450894, 43.968139], [1.396147, 4.140132, 28.670452], [1.416367, 4.216804, 36.43534], [1.421385, 4.288766, 44.256896], [4.157251, 4.188896, 28.418682], [4.185665, 4.215752, 36.241426], [4.160413, 4.281124, 44.025015], [5.278062, 5.491459, 22.763515], [5.454819, 5.516196, 30.498288], [5.462784, 5.596973, 38.286612], [5.367971, 5.746067, 46.024547], [2.940715, 2.796515, 30.503855], [2.930819, 2.804504, 38.286612], [3.034722, 2.772709, 46.120009], [-0.043338, 0.15854, 24.630336], [0.0, 0.0, 32.450486], [0.000927, -0.118696, 40.232214], [2.831208, 2.919712, 24.637162], [2.8005, 2.8005, 32.450486], [2.803147, 2.717251, 40.242186], [2.760121, 2.772304, 0.056283], [0.013117, 0.141057, 28.549709], [0.0, 0.0, 36.341237], [-0.011347, -0.142341, 44.140259], [2.804965, 2.893683, 28.543913], [2.8005, 2.8005, 36.341237], [2.823469, 2.724336, 44.131367], [2.792946, 0.087602, 26.62884], [2.792752, 0.000651, 34.395861], [2.789131, -0.081658, 42.171187], [5.618638, 3.02128, 26.646782], [5.579468, 2.801049, 34.395861], [5.617997, 2.580839, 42.166779], [2.765254, 5.748955, 22.683801], [2.817798, 5.650073, 30.516608], [2.808248, 5.600349, 38.286612], [2.802793, 5.587934, 46.039262], [0.02273, 2.939037, 30.525564], [0.021532, 2.799951, 38.286612], [0.025761, 2.611768, 46.042801]]}}, "run_times": ["r²SCAN relaxation of a strained layer in the DFT code, 4 runs (20 atoms): 33 to 89 s each on 16 vCPUs (AMD EPYC, Intel Xeon).", "r²SCAN bands and permittivity of a strained layer in the DFT code, 2 runs (20 atoms): 58 to 109 s each on 16 vCPUs (AMD EPYC).", "r²SCAN, HSE06, dielectric-dependent hybrid and spin–orbit levels of a strained layer in the DFT code, 2 runs (20 atoms): 162 to 218 s each on 16 vCPUs (AMD EPYC).", "r²SCAN relaxation of the superlattice (120 atoms): 236 s on 16 vCPUs (AMD EPYC)."]}